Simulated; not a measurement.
{"step": "CH3NCH* → CH3N* + CH*", "face": "RuAl(100)", "about": "Part of a network of reactions for the thermal atomic layer deposition of RuAl on itself. The slab was cut from the crystal at rev-vdW-DF2's lattice (a = 2.993 Å), and is 8.8 Å thick, with its lowest 57% of atoms held and Al outermost. In rev-vdW-DF2 it had the lowest surface energy of 8 endings of 5 low-index faces that aren't polar, each in its smallest cell, at chemical potentials midway between those of the film's equilibria with its two neighbouring solids. In rev-vdW-DF2's tests of this slab with Cl, CO and an adatom, a finer k-mesh than the energies' moved an energy of adsorption by up to 0.02 eV (0.9%), a wider cell (where the site was the same) by 0.02 eV (0.9%), and more held layers by 0.02 eV (1.2%), where the percentages are of those energies' mean size.", "method": "Plane-wave PAW DFT in our DFT code. rev-vdW-DF2 made the structures and vibrations, from starts that learned potentials proposed, and r²SCAN+rVV10, optB88-vdW and RPBE are single points on those structures. optB88-vdW is close kin to rev-vdW-DF2, so their agreement shows little, and RPBE has no dispersion, so it binds large fragments too weakly. A star marks what is adsorbed. Each fragment is alone in its cell on a clean face, where a film that grows is crowded and rough. Energies are electronic, with no zero-point energy unless they say so. The slab is Al48Ru36, with its lowest 48 atoms held, in a cell of 1.07 nm² by 25 Å, with a dipole correction. Its k-mesh is 2×2 shifted for structures and 3×3 for energies, which are extrapolated from a Gaussian smearing of 0.2 eV. Each energy had a search for lower electronic states. rev-vdW-DF2's also tested for a magnet, and the other methods have spin only where it found one. Wavenumbers are with the slab held still, so by the reduced mass the stretch of a bond to one of its atoms is too low, by up to about half where that atom is much the lighter. Reactants and products are each at their lowest found, and apart, from runs that aren't among those timed here. Atoms count as bonded within 1.22 times the sum of their covalent radii plus 0.1 Å, and hollows of different stacking aren't told apart.", "search": "The learned potential PET-MAD began 18 scans and 40 guesses with the bonds half made, and refined the lowest, which it also tried at 24 other places. Another learned potential climbed from 32 copies of the lowest tops. DFT tried 3 of the lowest paths, and a lower one may exist. Moves between sites and conformers are taken to be faster than the step. One calculator jumped between all these structures, which is the likely cause of any warning on its trajectory's energy.", "known_errors": ["Against 15 barriers of small molecules on Ru, Rh, Ir and NiAl, derived from measurements (three are those of functionals that match molecular beams, one of them RPBE), the mean absolute error was 0.41 eV (46% of the mean size) in rev-vdW-DF2, 0.50 (55%) in r²SCAN+rVV10, 0.35 (39%) in optB88-vdW and 0.16 (18%) in RPBE. On average rev-vdW-DF2 put the 7 from the gas 0.56 eV (77%) too low, the 5 splittings on the surface 0.29 eV (31%) too low and the 3 recombinations 0.28 eV (22%) too high. In rev-vdW-DF2, 29 differences between them of over 0.2 eV (0.87 on average) were 58% off, and 86% had the right sign. So rev-vdW-DF2 missed our pass mark (0.2 eV and 25%, with differences under 50% off and 85% right in sign). RPBE met it. Trends between faces are barely tested. No measured case had a halogen, a precursor or a large ligand, or was on Mo or a silicide.", "A random 162 steps were searched again on PET-MAD alone, about three times as hard and from another seed. In rev-vdW-DF2 its top was over 0.1 eV lower (about 14% of a typical barrier) in 24, and that much higher in 11. Only 10 of the lower ones were converged saddles that lead to the products, and those were at most 0.5 eV lower.", "As a test of the program alone, VASP made r²SCAN+rVV10 single points on the same structures for 1099 steps of smaller fragments without spin. Its barriers differed from our DFT code's by a mean 0.004 eV (0.6% of their mean size), and by at most 0.03."], "outcome": "The top is a saddle that was converged on DFT's forces, with a negative curvature along its mode. DFT relaxations from its two sides gave the structures before and after it. Those could stop at 0.05 eV/Å, so either may be a shelf and no true minimum.", "top_above_the_reactants_eV": {"rev-vdW-DF2": 1.43, "r²SCAN+rVV10": 1.51, "optB88-vdW": 1.42, "RPBE": 1.69, "range": "0.27 eV, 18% of their mean size (0.09 eV without RPBE)"}, "reaction_energy_eV": {"rev-vdW-DF2": 0.66, "r²SCAN+rVV10": 0.66, "optB88-vdW": 0.68, "RPBE": 0.9, "range": "0.24 eV, 33% of their mean size (0.02 eV without RPBE)", "signs": "agree"}, "rates": {"about": "By transition-state theory, at kT/h over the highest in free energy of the top and the two sides, with no tunnelling, diffusion or count of equivalent paths. Where two fragments meet, a constant is per site, and is to be multiplied by both coverages. The adsorbate's atoms vibrate harmonically on a rigid slab, with imaginary modes and those under 50 cm⁻¹ raised to that, which understates the entropy of what is loosely bound.", "°C": [200, 300, 400], "forward": {"rev-vdW-DF2_zero_point_change_to_the_top_eV": -0.15, "rev-vdW-DF2_prefactor_over_the_top_at_300_°C_per_s": "1.5e+13", "log10_rate_constant_per_s": {"rev-vdW-DF2": [-0.6, 1.9, 3.7], "r²SCAN+rVV10": [-1.4, 1.2, 3.1], "optB88-vdW": [-0.4, 2.0, 3.8], "RPBE": [-3.3, -0.3, 1.8], "range": [2.9, 2.3, 2.0], "range_without_RPBE": [1.0, 0.8, 0.7]}}, "backward": {"rev-vdW-DF2_zero_point_change_to_the_top_eV": -0.01, "rev-vdW-DF2_prefactor_over_the_top_at_300_°C_per_s": "2.0e+13", "log10_rate_constant_per_s": {"rev-vdW-DF2": [5.1, 6.6, 7.6], "r²SCAN+rVV10": [4.3, 5.9, 7.0], "optB88-vdW": [5.5, 6.9, 7.9], "RPBE": [5.0, 6.5, 7.5], "range": [1.2, 1.0, 0.9], "range_without_RPBE": [1.2, 1.0, 0.9]}}}, "in_rev-vdW-DF2": {"apart": {"CH3NCH*": "C to 1 Al; N to 1 Al", "CH3N*": "N to 2 Al", "CH*": "C to 4 Al and 1 Ru"}, "along_the_path": {"before": {"eV_against_the_top_on_the_structures_mesh": -1.21, "parting_C1–N3_Å": 1.48, "bonded": "C to 2 Al and 1 Ru; N to 2 Al"}, "top": {"eV_against_the_top_on_the_structures_mesh": 0.0, "parting_C1–N3_Å": 2.3, "bonded": "C to 2 Al and 1 Ru; N to 2 Al"}, "after": {"eV_against_the_top_on_the_structures_mesh": -0.44, "parting_C1–N3_Å": 3.26, "bonded": "C to 2 Al and 2 Ru; N to 2 Al"}}, "at_the_top": {"bonds_to_the_slab_Å": {"C1–Al(s)": [1.96, 1.96], "C1–Ru(s)": [2.3], "N3–Al(s)": [1.91, 1.91]}, "own_bonds_Å": {"C1–H2": 1.1, "N3–C4": 1.45, "C4–H5": 1.1, "C4–H6": 1.11, "C4–H7": 1.1}, "bader_charge_e": -2.64, "bader_charges_e": {"C1": -1.46, "H2": 0.07, "N3": -1.56, "C4": 0.34, "H5": -0.01, "H6": -0.02, "H7": -0.01}, "work_function_eV": {"clean": 3.36, "with_it": 3.47}, "d_band_centre_of_the_bonded_atoms_when_clean_eV": -1.24, "largest_move_of_a_slab_atom_Å": 0.19, "wavenumbers_cm-1": "288i 95 100 145 217 230 357 376 464 635 638 1028 1083 1108 1374 1422 1441 2829 2902 2936 2994", "structure_Å": "C1 0.00 0.00 0.87; H2 -0.09 0.07 1.97; N3 1.85 -1.23 1.47; C4 2.13 -1.42 2.88; H5 2.30 -0.46 3.40; H6 3.04 -2.03 3.04; H7 1.30 -1.94 3.41; Ru(s) 0.63 -0.42 -1.30; Al(s) 0.33 1.76 0.08; Al(s) -1.50 -0.98 0.08; Al(s) 1.14 -2.42 0.15; Al(s) 2.68 -0.12 0.15"}}, "run_times": ["a search for a fragment's poses with the learned potential PET-MAD (91 atoms): 538 s on 16 vCPUs (AMD EPYC).", "a search for a step's saddles with the learned potential PET-MAD (91 atoms): 1,455 s on 16 vCPUs (AMD EPYC).", "rev-vdW-DF2 search for a saddle and its ends in our DFT code, with the learned potential PET-MAD choosing the steps, 2 runs (91 atoms): 574 to 587 s each on 16 vCPUs (AMD EPYC).", "rev-vdW-DF2 relaxation of a slab in our DFT code (84 atoms): 28 s on 16 vCPUs (AMD EPYC).", "rev-vdW-DF2 single point on a slab in our DFT code, with a search for lower electronic states, 3 runs (84 to 91 atoms): 19 to 318 s each on 16 vCPUs (AMD EPYC).", "r²SCAN+rVV10 single point on a slab in our DFT code, with a search for lower electronic states, 2 runs (84 to 91 atoms): 89 to 212 s each on 16 vCPUs (AMD EPYC).", "optB88-vdW single point on a slab in our DFT code, with a search for lower electronic states, 2 runs (84 to 91 atoms): 42 to 59 s each on 16 vCPUs (AMD EPYC).", "RPBE single point on a slab in our DFT code, with a search for lower electronic states, 2 runs (84 to 91 atoms): 21 to 42 s each on 16 vCPUs (AMD EPYC).", "searches for saddles and their ends with a learned potential, and not DFT (91 atoms): 10 s on one shared H100.", "rev-vdW-DF2 force constants of an adsorbate by finite differences in our DFT code, 2 runs (91 atoms): 252 to 585 s each on 16 vCPUs (AMD EPYC)."]}